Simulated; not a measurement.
{"formula": "Zn2P2S6", "space_group": "C2/m", "property": "refractive index and optical absorption", "method": {"name": "r²SCAN+rVV10 by independent particles, moved to HSE06's gap, without excitons, local fields, phonons or spin–orbit coupling", "program": "dft", "known_error": "In our tests on 54 crystals with direct gaps over 1.2 eV, it missed the refractive index measured below the gap by 3% on average, while Abbe numbers were about a quarter too high, and absorption near the edge was often only half the measured."}, "notes": ["Local fields would lower the index and the absorption most for light polarised perpendicular to its layers. In our tests on four layered semiconductors, that index less the one within the layers was 0.2 to 0.6 too high, so a large birefringence may be half the real one, and a small one many times too small or of the wrong sign.", "The onsets share the error of HSE06's gap. In our tests on 150 semiconductors to which it gave 1 to 4 eV, HSE06 missed the measured gap by 0.3 eV on average, and was up to about 1 eV too narrow in ionic ones.", "Coordinates of k are in the reciprocal axes of the conventional cell.", "The remaining notes are on the crystal's structure and ground state.", "The gap in r²SCAN+rVV10 is typically 20 to 30% too narrow, by our tests."], "caution": "Some of these results are doubtful; see the notes after them.", "values": {"refractive_index_at_long_wavelengths": 2.49, "electronic_permittivity": 6.22, "refractive_index_at_589_nm": 2.61, "refractive_index_at_589_nm_by_polarisation": {"perpendicular to the ab plane": 2.34, "along a": 2.74, "along b": 2.74}, "birefringence_at_long_wavelengths": 0.333, "birefringence_at_589_nm": 0.393, "abbe_number": 17, "onset_of_direct_absorption_at_1_per_μm_eV": 3.64, "onset_above_band_gap_eV": 0.46, "onset_of_direct_absorption_at_10_per_μm_eV": 4.3, "direct_absorption_at_589_nm_per_μm": 0, "efficiency_of_an_ideal_solar_cell_0.5_μm_thick_by_direct_absorption_percent": 0.6}, "structure": {"cell": {"a": 5.945, "b": 10.297, "c": 6.757, "beta": 106.93}, "sites": [["Zn", "4g", 0, 0.1674, 0], ["P", "4i", 0.4434, 0, 0.8303], ["S", "4i", 0.2505, 0, 0.2462], ["S", "8j", 0.2474, 0.3345, 0.2474]], "relaxed_in": "r²SCAN+rVV10", "starting_structure": "a calculated one from the Materials Project"}, "ground_state": {"method": "r²SCAN+rVV10", "program": "dft", "energy_above_hull_meV_per_atom": 0, "magnetic_order": "none"}, "notes_on_the_results": {"notes": ["Every transition is moved up by 0.75 eV, which makes the least direct gap 3.57 eV, as in HSE06. The band gap in HSE06 is 3.18 eV, and without phonons nothing is absorbed between the two.", "The transition across r²SCAN+rVV10's least direct gap, at a point near k = (0.27, 1, −0.32), is weak: its Kane energy 2|p|²/m is 0.20 eV, as a mean over polarisations. The first transition at that point whose mean Kane energy is 1 eV or more lies 0.88 eV higher.", "Some polarisation reaches 1 per μm at 3.61 eV, and at 3.96 eV all of them do, a spread of 0.35 eV.", "Up to 11 eV, the mean ε₂, smoothed, has peaks of 12 at 5.2 eV, 9.2 at 6.4 eV, 9.9 at 7.1 eV and 9.9 at 8.0 eV.", "Sunlight (AM1.5G) offers 1.1 mA/cm² above the band gap of 3.18 eV, of which a film 500 nm thick on a mirror, with no reflection at its front, absorbs 0.2. With only the radiative loss of a perfect absorber with that gap, a film's efficiency would be 0.6%. That counts only direct absorption. With so indirect a gap a real film also absorbs with a phonon's help, as silicon does, and could be far more efficient."]}, "run_times": {"this_property": ["HSE06 single point with band energies (10 atoms, 48 k-points, bands at 6 k-points): 44 s on 16 vCPUs (AMD EPYC).", "r²SCAN+rVV10 single point with independent-particle optics, 2 runs (10 atoms, 100 k-points): 12 s (1 k-point for the optics, 19 empty bands) and 2.8 min (39 empty bands) on 4 vCPUs (AMD EPYC).", "Together these used 24 vCPU-minutes."]}}